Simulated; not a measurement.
{"title": "First ligand exchange, on amorphous SiO₂ with 4.1 OH per nm²: Si₂Cl₆ binds at O–H and loses SiCl₃ as SiHCl₃", "sort": "first ligand exchange", "process": "Steps of this sort occur in a precursor's half-cycle of atomic layer deposition. These molecules and this surface are one of many combinations that were calculated for comparison, and need not be a working process.", "equation": "O–H* + Si₂Cl₆ → O–SiCl₃* + SiHCl₃", "notation": "A star marks what is bound to the surface. SiCl₃ is trichlorosilyl.", "surface": "amorphous SiO₂ with 4.1 OH per nm²", "molecules": ["Si₂Cl₆, hexachlorodisilane (HCDS)", "SiHCl₃, trichlorosilane (TCS)"], "series": [{"series": "on several surfaces: Si₂Cl₆ binds at X–H and loses SiCl₃ as SiHCl₃", "what_changes": "the surface", "here": "amorphous SiO₂ with 4.1 OH per nm²"}, {"series": "on amorphous SiO₂ with 4.1 OH per nm²: SiCl₃L binds at O–H and loses L as HL", "what_changes": "the ligand L", "here": "SiCl₃"}, {"series": "on amorphous SiO₂ with 4.1 OH per nm²: Si₂Cl₆ binds at O–H and loses L as HL", "what_changes": "which ligand L reacts", "here": "SiCl₃"}], "method": {"slab": "The slab was cut from a glass that the learned potential PET-MAD-S 1.6 quenched from the melt, and that r²SCAN+rVV10 relaxed to zero stress. Its lower part is held, and the cut bonds there are capped with H or OH. That potential chose which silanols to condense, and annealed the top, and r²SCAN+rVV10 then chose among several forms. This is one patch of 1.5 nm² of one glass, whose sites differ from each other and from other patches'. It has strained small rings, and hollows about 5 Å deep. For this record DFT relaxed all but the 34 held atoms of the slab's 101 (Si₂₉H₁₂O₆₀), in a periodic cell of 12.05 by 12.04 Å at 91° (1.45 nm²) that is 27.5 Å high. Any DFT that went into making the slab beforehand, as for its lattice constants, was done in our DFT code, another plane-wave PAW code.", "dft": "Plane-wave PAW DFT in VASP 6.6.1, with a cutoff of 500 eV, the Γ point alone, Gaussian smearing of 0.01 eV and a dipole correction. Each gas is one molecule in a box, at the same cutoff. The PAW datasets are VASP's Cl_h, H_GW, O_GW_new and Si, whose projectors are applied in real space on slabs. Structures were converged on r²SCAN+rVV10's own forces, to 0.03 eV/Å unless a doubt says otherwise, by our optimiser, in which a learned potential only chooses the next point, or for some of this step's minima by a preconditioned L-BFGS on DFT's forces alone. Each energy is then a single point from a fresh start, with its total moment held at a whole number. Where a closed shell on a slab had orbitals that polarise easily, or a narrow gap, a start with opposed moments was tried too, and a triplet if that won, if the gap was narrow or, in r²SCAN+rVV10, if one atom had filled and empty levels close together. A molecule with a small gap was tried at other total moments. Other methods began from r²SCAN+rVV10's moments, and on a slab kept an open shell's total. The lowest state is given, and that search can miss a lower one. The values in HSE06-D3(BJ), rev-vdW-DF2 and RPBE are such single points on r²SCAN+rVV10's structures, and not those methods' own minima or saddles. RPBE has no dispersion term, so can put a state that dispersion binds, as it does a large adsorbed molecule, far too high. Short launches in RPBE start each run, seed its spins, and print the charges of r²SCAN+rVV10's orbitals, which they then hold still. Their energies and forces, of which VASP can warn, aren't used.", "search": "Paths were searched with the potential PET-MAD (PET-MAD-S 1.6, learned from r²SCAN without spin), with D3(BJ) added. From 7 choices of reacting atoms it relaxed 223 poses with the bonds half made, tried to climb from 32 of them to saddles, and drove the bonds from 20 other starts, and found 9 paths, repeats included. The choices were of these sorts: at an OH bonded to one Si, with that group's own hydrogen; at an OH bonded to one Si, whose proton is passed on by an OH bonded to one Si. A second learned potential made 177 further searches for saddles and relaxed 200 poses of the adsorbed gas. The path that is given began as the second potential's proposal. 6 of the lowest paths were then tried in DFT. The record gives one that runs downhill from the gas if there is one, and otherwise the lowest, preferring those without side reactions. Each saddle has a negative curvature in DFT, and was followed down on both sides. A lower path, or another reaction altogether, may exist. Any barrier between the gas and the path's start wasn't searched for in DFT. For the adsorbed gas, DFT also began from a like step's form, with this step's elements put in and relaxed on a learned potential.", "clusters": "A value “on a cluster” is the slab's in HSE06-D3(BJ), plus the named method's less HSE06-D3(BJ)'s on H4Cl6OSi3, which is cut from each structure around the reacting atoms, with H on its 3 cut bonds. A gas is its own cluster. Those runs are PySCF's, all-electron and scalar-relativistic (X2C), with density fitting and no counterpoise correction. The functionals are in x2c-TZVPPall with added diffuse functions, and the VV10 and rVV10 terms are evaluated on densities that were converged without them. CCSD(T) is on restricted Hartree–Fock orbitals in x2c-TZVPPall, with a frozen core, and without the empty natural orbitals that MP2 and HSE06 hardly fill. MP2 adds those orbitals and the step to x2c-QZVPPall with diffuse functions, without extrapolating. Whatever the cluster leaves out, such as most of a molecule's binding by dispersion, stays the hybrid's. As a test of the cut, the change from r²SCAN+rVV10 to HSE06-D3(BJ) in the reaction energy differs by 0.10 eV between cluster and slab, or 7% of that value. In six other cases, ωB97M-V's values on a cluster lay a mean 0.07 eV (6%) from its values on the whole slab in our DFT code, mostly binding more, and 0.19 eV (25%) for one adsorption.", "zero_point_terms": "They are harmonic, from the vibrations of 11 atoms at and around the reacting bonds, with all the others held. Each is for r²SCAN+rVV10's own states, and needn't suit a method whose value is between others. DFT's are from central differences of 0.03 Å, which soften the turning of an X–H, so that a free H₂'s or HF's reads up to about 200i cm⁻¹. "}, "known_errors": ["This sort of step missed our check against measurements. Against 4 measured apparent activation energies, of silanes with silica's OH and of water with Al–CH₃, with zero-point terms added, r²SCAN+rVV10 was off by 0.27 eV on average (31% of their mean size), and too low in 2. On the same structures the error was 0.26 eV (30%) in HSE06-D3(BJ), 0.28 eV (33%) in rev-vdW-DF2, 0.48 eV (56%) in RPBE. Of 5 differences over 0.3 eV between those cases, r²SCAN+rVV10 had the right sign in 3, and was off by 0.45 eV (55%) on average. One reference was measured in supercritical CO₂, and one is our slope through two measured rates. No barrier of a metal precursor, or on a nitride, was checked. As a rough test of energies, one molecule's ligand exchanges in r²SCAN+rVV10 released this share of a whole cycle's measured heat, which includes the film's condensation: 72% for Al₂O₃. These checks, and any counts of repeated searches, are from calculations in our DFT code, another code. On our DFT code's structures for 81 cases, VASP's barriers and energies differed from that code's by a mean 0.016 eV in r²SCAN+rVV10 (1.4% of their mean size), by 0.009 eV or less in HSE06-D3(BJ) and RPBE (under 1%), and by 0.031 eV in rev-vdW-DF2 (3%). In the 38 quickest of 64 cases that were repeated whole, r²SCAN+rVV10's values differed by a median 0.013 eV (1%). But three of those searches ended with another path or site, and had values up to fourfold, or 1.5 eV, apart.", "In 97 random steps of this kind, searched with one potential, a second search with twice the tries found a path more than 0.1 eV lower, or one with no barrier, in 16, where barriers averaged 0.9 eV. Three slower ones hadn't ended, and neither search can find a mechanism that wasn't among its routes.", "In our DFT code, a finer k-mesh moved barriers and reaction energies by under 0.01 eV on average (under 1%), and by 0.17 eV at most.", "Energies are electronic ones, extrapolated to no smearing, with no zero-point, thermal or entropy terms and no spin–orbit coupling. They hold for this slab and coverage, and the slab's size wasn't varied for this case."], "doubts": ["Some of these results are doubtful; see the notes after them."], "reacting_bonds": {"site_and_mechanism": "at an OH bonded to one Si, with that group's own hydrogen", "bonds_to_form": ["H93–Si104", "Si102–O92"], "bonds_to_break": ["O92–H93", "Si102–Si104"]}, "outcome": "One saddle was found on the path.", "values": [{"quantity": "barrier", "definition": "The energy of the saddle less that of the adsorbed complex. The path itself starts 0.24 eV above the latter, and no barrier between those two was calculated. In RPBE, another of the path's saddles or minima gives a larger value, which is the one given.", "eV": null}, {"quantity": "saddle's energy from the gas", "definition": "The energy of the saddle less that of the reactants apart. It's negative where the saddle lies below the gas's level.", "eV": null}, {"quantity": "reverse barrier", "definition": "The energy of the saddle less that of the path's end.", "eV": null}, {"quantity": "largest rise", "definition": "Each method's own largest rise from one state to a later one, between the reactants and the products, among the states that it calculated. In r²SCAN+rVV10 it's from the adsorbed complex to the saddle.", "eV": null}, {"quantity": "adsorption energy", "definition": "The energy of the adsorbed complex less that of the reactants apart. It's negative where the gas binds, before it reacts. Only places near the reacting sites were searched.", "eV": {"r²SCAN+rVV10": -0.8, "CCSD(T) on a cluster": null, "HSE06-D3(BJ)": -0.98, "rev-vdW-DF2": -0.77, "RPBE": 0.46, "ωB97M-V on a cluster": null}, "agreement": "The slab's 3 methods with dispersion agree on the sign, and span 0.21 eV, or 26% of r²SCAN+rVV10's value. RPBE, without dispersion, has the opposite sign to r²SCAN+rVV10.", "zero_point_term_to_add_eV": {"r²SCAN+rVV10": 0.02}}, {"quantity": "reaction energy", "definition": "The energy of the products apart less that of the reactants apart. It's negative where the step releases energy. The surface after was relaxed from this path's end, and may not be in its lowest form.", "eV": {"r²SCAN+rVV10": -1.42, "CCSD(T) on a cluster": -1.63, "HSE06-D3(BJ)": -1.37, "rev-vdW-DF2": -1.24, "RPBE": -0.99, "ωB97M-V on a cluster": -1.6}, "agreement": "The slab's 3 methods with dispersion agree on the sign, and span 0.18 eV, or 13% of r²SCAN+rVV10's value. RPBE, without dispersion, has the same sign as r²SCAN+rVV10.", "zero_point_term_to_add_eV": {"r²SCAN+rVV10": -0.03}}, {"quantity": "reaction energy to the lowest product found", "definition": "The same equation's energy, to the lowest product of a separate search over sites and conformers, which a learned potential proposed and DFT relaxed. No path to that product was calculated. This case's series take this value. Its route or site, before it relaxed: at an OH bonded to one Si, with that group's own hydrogen. In it O92 is bonded to Si102 and Si71; Si102 is bonded to O92, Cl107, Cl109 and Cl108. It's the lower of the two in r²SCAN+rVV10, but in RPBE the product of the plain reaction energy lies lower.", "eV": {"r²SCAN+rVV10": -1.56, "HSE06-D3(BJ)": -1.52, "rev-vdW-DF2": -1.38}}, {"quantity": "reaction energy before anything leaves", "definition": "The energy of the path's end less that of the reactants apart.", "eV": {"r²SCAN+rVV10": -2.05, "CCSD(T) on a cluster": -2.37, "HSE06-D3(BJ)": -2.16, "rev-vdW-DF2": -1.86, "RPBE": -0.61, "ωB97M-V on a cluster": -2.36}, "agreement": "The slab's 3 methods with dispersion agree on the sign, and span 0.30 eV, or 15% of r²SCAN+rVV10's value. RPBE, without dispersion, has the same sign as r²SCAN+rVV10.", "zero_point_term_to_add_eV": {"r²SCAN+rVV10": -0.01}}, {"quantity": "desorption energy of what leaves", "definition": "The energy of the products apart less that of the path's end. It includes the surface's relaxation afterwards, and no barrier to it was searched for.", "eV": {"r²SCAN+rVV10": 0.63, "CCSD(T) on a cluster": 0.75, "HSE06-D3(BJ)": 0.8, "rev-vdW-DF2": 0.63, "RPBE": -0.38, "ωB97M-V on a cluster": 0.76}, "agreement": "The slab's 3 methods with dispersion agree on the sign, and span 0.17 eV, or 27% of r²SCAN+rVV10's value. RPBE, without dispersion, has the opposite sign to r²SCAN+rVV10.", "zero_point_term_to_add_eV": {"r²SCAN+rVV10": -0.02}}], "notes": ["No rate is given, since the barrier or the vibrations that were calculated don't support one.", "CCSD(T) on a cluster gave no energy for the path's start and the adsorbed complex. That calculation wasn't run.", "ωB97M-V on a cluster gave no energy for the path's start and the adsorbed complex. That calculation wasn't run.", "HSE06-D3(BJ)'s exact exchange is on VASP's coarser grid (PRECFOCK = Fast). "], "states": {"about": "All of these are r²SCAN+rVV10's, unless a key names another method. An atom's number is its place in the cell, and a bonded neighbour is any atom within about 1.3 times the sum of the covalent radii, which at a saddle can be a mere contact. Energies count from the surface before the step, with any arriving gas far away. An imaginary wavenumber is from DFT's curvature along a direction that the optimiser's model gave, so its size is roughly a lower limit. Stiff vibrations are the harmonic ones above 1300 cm⁻¹, of the atoms around the reacting bonds alone. A slab's gap and edges are those of the whole thin slab at its k-points, surface states and underside included, so they aren't the material's own. Where a molecule has no bound empty level, its LUMO is a state of its box. The dipole is the whole cell's, and is positive where its positive end is on top. Bader's charges are from VASP's smooth valence density, in basins that critic2 found, and in tests lay up to 0.23 e from those of our DFT code (about 6% of Si's, and 10% of H's). Bader's charges are left out where their basins were doubtful, and on a slab with covalent bonds between like atoms, where their signs can mislead. Hirshfeld's are on another scale, and are usually several times smaller. ", "in_order": [{"state": "the surface before the step", "is": "a minimum", "lengths_Å": {"O92–H93": 0.96}, "stiff_vibrations_per_cm": [3861], "bonded_neighbours_Å": {"O92": "H93 0.96, Si71 1.62", "H93": "O92 0.96"}, "bader_charges_e": {"O92": -1.45, "H93": 0.66}, "hirshfeld_charges_e": {"O92": -0.3, "H93": 0.19}, "gap_eV": {"r²SCAN+rVV10": 6.2, "HSE06-D3(BJ)": 7.32}, "band_edges_from_the_vacuum_eV": {"r²SCAN+rVV10": {"highest_filled": -8.14, "lowest_empty": -1.94}, "HSE06-D3(BJ)": {"highest_filled": -9.09, "lowest_empty": -1.78}}, "dipole_e_Å": -0.5}, {"state": "the arriving gas", "is": "a molecule of Si₂Cl₆", "lengths_Å": {"Si102–Si104": 2.33}, "bonded_neighbours_Å": {"Si102": "Cl109 2.03, Cl107 2.03, Cl108 2.03, Si104 2.33", "Si104": "Cl103 2.03, Cl106 2.03, Cl105 2.03, Si102 2.33"}, "hirshfeld_charges_e": {"Si102": 0.26, "Si104": 0.26}, "homo_lumo_gap_eV": {"r²SCAN+rVV10": 6.09, "HSE06-D3(BJ)": 6.83}}, {"state": "the adsorbed complex", "is": "a minimum off the path, the lowest that was found with the gas whole, which may lie at another site", "energy_eV": -0.8, "lengths_Å": {"Si102–Si104": 2.33, "Cl105–H101": 2.33, "Cl107–Si75": 3.59}, "stiff_vibrations_per_cm": [3854], "bonded_neighbours_Å": {"Si75": "O73 1.61, O80 1.62, O64 1.63, O89 1.64", "H101": "O100 0.97", "Si102": "Cl108 2.02, Cl109 2.03, Cl107 2.03, Si104 2.33", "Si104": "Cl106 2.02, Cl103 2.03, Cl105 2.07, Si102 2.33", "Cl105": "Si104 2.07", "Cl107": "Si102 2.03"}, "bader_charges_e": {"Si75": 3.24, "H101": 0.67, "Si102": 2.31, "Si104": 2.05, "Cl105": -0.73, "Cl107": -0.72, "sum over the atoms from the gas": 0.04}, "hirshfeld_charges_e": {"Si75": 0.57, "H101": 0.13, "Si102": 0.27, "Si104": 0.27, "Cl105": -0.03, "Cl107": -0.05}, "gap_eV": {"r²SCAN+rVV10": 5.89, "HSE06-D3(BJ)": 6.67}, "dipole_e_Å": -0.46}, {"state": "the path's start", "is": "a minimum", "energy_eV": -0.56, "lengths_Å": {"H93–Si104": 3.99, "Si102–O92": 3.85, "O92–H93": 0.96, "Si102–Si104": 2.33}, "stiff_vibrations_per_cm": [3782], "bonded_neighbours_Å": {"O92": "H93 0.96, Si71 1.61", "H93": "O92 0.96", "Si102": "Cl108 2.03, Cl107 2.03, Cl109 2.05, Si104 2.33", "Si104": "Cl103 2.01, Cl105 2.04, Cl106 2.05, Si102 2.33"}, "bader_charges_e": {"O92": -1.46, "H93": 0.65, "Si102": 2.19, "Si104": 2.17, "sum over the atoms from the gas": 0.04}, "hirshfeld_charges_e": {"O92": -0.3, "H93": 0.12, "Si102": 0.27, "Si104": 0.27}, "gap_eV": {"r²SCAN+rVV10": 5.89, "HSE06-D3(BJ)": 6.68}, "dipole_e_Å": -0.4}, {"state": "the saddle", "is": "a saddle", "lengths_Å": {"H93–Si104": 2.09, "Si102–O92": 1.76, "O92–H93": 1.05, "Si102–Si104": 2.88}, "angles_deg": {"O92–H93–Si104": 145, "Si102–Si104–H93": 46, "H93–O92–Si102": 92, "Si104–Si102–O92": 77}, "imaginary_wavenumber_per_cm": 426, "stiff_vibrations_per_cm": [2362], "bonded_neighbours_Å": {"H93": "O92 1.05", "Si102": "O92 1.76, Cl109 2.03, Cl107 2.03, Cl108 2.09, Si104 2.88", "Si104": "Cl103 2.05, Cl105 2.08, Cl106 2.11, Si102 2.88"}, "bader_charges_e": {"O92": -1.56, "H93": 0.57, "Si102": 2.81, "Si104": 1.74}, "hirshfeld_charges_e": {"O92": -0.18, "H93": 0.1, "Si102": 0.37, "Si104": 0.18}, "gap_eV": {"r²SCAN+rVV10": 3.92, "HSE06-D3(BJ)": 4.64}, "dipole_e_Å": -0.84}, {"state": "the path's end", "is": "a minimum", "energy_eV": -2.05, "lengths_Å": {"H93–Si104": 1.47, "Si102–O92": 1.61, "O92–H93": 3.07, "Si102–Si104": 4.66}, "stiff_vibrations_per_cm": [2299], "bonded_neighbours_Å": {"O92": "Si102 1.61, Si71 1.62", "H93": "Si104 1.47", "Si102": "O92 1.61, Cl108 2.02, Cl109 2.02, Cl107 2.02", "Si104": "H93 1.47, Cl103 2.02, Cl105 2.02, Cl106 2.06"}, "bader_charges_e": {"O92": -1.62, "H93": -0.6, "Si102": 3.0, "Si104": 2.81}, "hirshfeld_charges_e": {"O92": -0.3, "H93": -0.07, "Si102": 0.41, "Si104": 0.34}, "gap_eV": {"r²SCAN+rVV10": 6.25, "HSE06-D3(BJ)": 7.31}, "dipole_e_Å": -0.67}, {"state": "the surface after the step", "is": "a minimum", "lengths_Å": {"Si102–O92": 1.61}, "bonded_neighbours_Å": {"O92": "Si102 1.61, Si71 1.62", "Si102": "O92 1.61, Cl109 2.02, Cl108 2.02, Cl107 2.02"}, "bader_charges_e": {"O92": -1.62, "Si102": 3.01}, "hirshfeld_charges_e": {"O92": -0.31, "Si102": 0.41}, "gap_eV": {"r²SCAN+rVV10": 6.25, "HSE06-D3(BJ)": 7.32}, "band_edges_from_the_vacuum_eV": {"r²SCAN+rVV10": {"highest_filled": -8.36, "lowest_empty": -2.12}, "HSE06-D3(BJ)": {"highest_filled": -9.26, "lowest_empty": -1.94}}, "dipole_e_Å": -0.65}, {"state": "the leaving gas", "is": "a molecule of SiHCl₃", "lengths_Å": {"H93–Si104": 1.47}, "stiff_vibrations_per_cm": [2298], "bonded_neighbours_Å": {"H93": "Si104 1.47", "Si104": "H93 1.47, Cl106 2.03, Cl105 2.03, Cl103 2.03"}, "bader_charges_e": {"H93": -0.6, "Si104": 2.82}, "hirshfeld_charges_e": {"H93": -0.06, "Si104": 0.35}, "homo_lumo_gap_eV": {"r²SCAN+rVV10": 7.49, "HSE06-D3(BJ)": 8.24}}]}, "structures": {"about": "Positions in Å of the reacting groups and the atoms that hold them, with the vacuum along +z. The slab is periodic in its plane, so two bonded atoms may be printed a cell apart. The minima and saddles are r²SCAN+rVV10's.", "the path's start": "Si71 10.30 0.67 14.49; O92 11.10 0.85 15.88; H93 11.90 0.33 16.04; Si102 13.92 1.19 18.47; Cl103 16.47 3.31 17.17; Si104 14.47 3.12 17.28; Cl105 13.68 3.00 15.41; Cl106 13.63 4.75 18.18; Cl107 15.25 0.88 19.96; Cl108 12.04 1.33 19.23; Cl109 14.00 -0.39 17.17", "the saddle": "Si71 10.22 0.67 14.37; O92 11.17 0.95 15.78; H93 12.02 1.56 15.89; Si102 11.47 0.16 17.32; Cl103 14.83 1.39 18.66; Si104 13.62 2.05 17.13; Cl105 14.85 2.21 15.45; Cl106 13.25 4.06 17.69; Cl107 11.06 1.18 19.03; Cl108 9.79 -1.06 17.20; Cl109 12.95 -1.22 17.28", "the path's end": "Si71 10.29 0.69 14.44; O92 11.20 0.88 15.77; H93 13.62 2.54 14.87; Si102 11.33 0.36 17.29; Cl103 15.44 1.55 16.86; Si104 14.79 3.01 15.63; Cl105 16.28 3.59 14.39; Cl106 14.20 4.64 16.73; Cl107 11.91 1.92 18.43; Cl108 9.55 -0.35 17.94; Cl109 12.72 -1.11 17.37"}, "notes_on_the_results": {"doubts": ["Another proposed path, which might be lower, came to nothing in DFT. It reacted in another way first."]}, "run_times": ["search for the step's paths with the learned potential PET-MAD and D3(BJ) (109 atoms): 8,246 s on 16 vCPUs (AMD EPYC).", "first guesses at the step's saddles with the learned potential PET-MAD and D3(BJ) (109 atoms): 509 s on 16 vCPUs (AMD EPYC).", "searches for saddles and their ends with a learned potential, and not DFT, 3 runs (109 atoms): 75 to 475 s each on one shared H100.", "relaxations with a learned potential, and not DFT, 2 runs (104 to 109 atoms): 30 to 31 s each on one shared H100.", "checks of the proposed structures with the learned potential PET-MAD and D3(BJ), 2 runs (109 atoms): 40 to 230 s each on 8 vCPUs (AMD EPYC, Intel Xeon).", "search for the lowest product with the learned potential PET-MAD and D3(BJ) (109 atoms): 376 s on 16 vCPUs (Intel Xeon).", "single points of a molecule or a capped cluster in HSE06-D3(BJ), ωB97M-V, r²SCAN+rVV10, in a triple-zeta basis, in PySCF, 4 runs (5 to 9 atoms): 19 to 69 s each on 8 vCPUs (AMD EPYC, Intel Xeon).", "CCSD(T) of a molecule or a capped cluster in a triple-zeta basis, with MP2 in a quadruple-zeta one, in PySCF, 3 runs (5 to 9 atoms): 13 to 111 s each on 8 vCPUs (Intel Xeon).", "CCSD(T) of a molecule or a capped cluster in a triple-zeta basis, with MP2 in a quadruple-zeta one, in PySCF, 3 runs (8 to 14 atoms): 249 to 1,304 s each on 16 vCPUs (AMD EPYC, Intel Xeon).", "single points of a molecule or a capped cluster in HSE06-D3(BJ), ωB97M-V, r²SCAN+rVV10, in a triple-zeta basis, in PySCF, 2 runs (14 atoms): 97 to 102 s each on 16 vCPUs (AMD EPYC)."]}